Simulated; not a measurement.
{"formula": "Cu2ZnSiS4", "space_group": "I-42m", "property": "effective masses", "method": {"name": "r²SCAN without spin–orbit coupling or phonons, as the bare bands' conductivity masses, averaged over each edge's carriers at 300 K", "program": "The DFT code and BoltzTraP2 26.3.1", "known_error": "In our tests against HSE06 with spin–orbit coupling, r²SCAN's mean masses were 8% off for the electrons of 12 semiconductors and 13% off for the holes of nine, which were mostly too light."}, "notes": ["A carrier's mass is the harmonic mean over directions.", "The distance to the next band is the least at one k-point, among the states within 0.1 eV of the edge.", "Spin–orbit coupling splits a degenerate valence top, and can make the holes' density-of-states mass lighter.", "The remaining notes are on the crystal's structure and ground state.", "r²SCAN puts Cu's and Ag's filled d levels too high, so such a compound's gap is typically 0.6 to 1.1 eV too narrow, and can close."], "structure": {"cell": {"a": 5.225, "c": 10.486}, "sites": [["Cu", "4d", 0, 0.5, 0.25], ["Zn", "2a", 0, 0, 0], ["Si", "2b", 0, 0, 0.5], ["S", "8i", 0.2333, 0.2333, 0.3772]], "relaxed_in": "r²SCAN", "starting_structure": "a calculated one from the Alexandria database"}, "values": {"electron_mass_mₑ": 0.26, "electron_masses_by_direction_mₑ": {"in the ab plane": 0.24, "along c": 0.32}, "electron_density_of_states_mass_mₑ": 0.25, "effective_density_of_conduction_states_at_300_K_per_cm3": 3.2e+18, "conduction_bottom_at": "Γ", "distance_to_the_next_conduction_band_eV": 0.56, "hole_mass_mₑ": 0.99, "hole_masses_by_direction_mₑ": {"in the ab plane": 1.0, "along c": 0.91}, "hole_density_of_states_mass_mₑ": 1.8, "effective_density_of_valence_states_at_300_K_per_cm3": 6.2e+19, "valence_top_at": "Γ", "distance_to_the_next_valence_band_eV": 0.0}, "ground_state": {"method": "r²SCAN", "program": "dft", "energy_above_hull_meV_per_atom": 0, "magnetic_order": "none"}, "notes_on_the_results": {"notes": ["Two bands meet at the valence top."]}, "run_times": {"this_property": ["r²SCAN single point with band energies, 2 runs (8 atoms, 75 k-points): 9 s (bands at 48 k-points) and 9 s (bands at 44 k-points) on 4 vCPUs.", "r²SCAN single point with band energies, 4 runs (8 atoms, 75 k-points): from 9 s (bands at 207 k-points) to 13 s (bands at 320 k-points) on 16 vCPUs, summing to 42 s.", "BoltzTraP2, band interpolation and Boltzmann transport (8 atoms, 3 bands, 517 irreducible k-points): 21 s on 4 vCPUs (Intel Xeon).", "Together these used 14 vCPU-minutes."]}}